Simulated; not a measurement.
{"formula": "Ag2AsPSe4", "space_group": "P1", "property": "Bader charges", "method": {"name": "r²SCAN+rVV10, with Bader's analysis of the density", "program": "our DFT code", "known_error": "In our tests on over 100 crystals, our DFT code's and VASP's mean charges of an element differed by 0.01 e in the median, and by about 0.3 e at most, in perchlorates, where our DFT code's match a calculation with all the electrons."}, "notes": ["Sites are numbered by element in the order of the structure's list, and are given only where an element's atoms differ by 0.05 e or more.", "A Bader charge is not an oxidation state: in a salt it's usually smaller, and in an alloy it also counts how the atoms share the space.", "Our own script averages the atoms' charges, and gives any maximum of the density on a bond between two like atoms of a non-metal or metalloid to those atoms.", "The remaining notes are on the crystal's structure and ground state.", "r²SCAN+rVV10 puts Cu's and Ag's filled d levels too high, so such a compound's gap is typically 0.6 to 1.1 eV too narrow, and can close."], "structure": {"cell": {"a": 5.795, "b": 5.79, "c": 6.183, "alpha": 90.95, "beta": 91.35, "gamma": 99.41}, "sites": [["Ag", "1a", 0, 0, 0], ["Ag", "1a", -0.0169, 1.0108, 0.4965], ["As", "1a", 0.3582, 0.618, 0.8109], ["P", "1a", 0.5884, 0.3524, 0.3123], ["Se", "1a", 0.2408, 0.4038, 0.1378], ["Se", "1a", 0.3958, 0.2453, 0.6279], ["Se", "1a", 0.6195, 0.9776, 0.2375], ["Se", "1a", 0.9596, 0.6384, 0.7433]], "relaxed_in": "r²SCAN+rVV10", "starting_structure": "a calculated one from the Alexandria database"}, "values": {"mean_charges_e": {"Ag": 0.31, "As": 0.53, "P": 0.37, "Se": -0.38}, "charges_of_unlike_sites_e": {"Se1": -0.3, "Se2": -0.31, "Se3": -0.43, "Se4": -0.47}, "mean_basin_volumes_Å3": {"Ag": 23.3, "As": 23.0, "P": 21.8, "Se": 28.3}}, "ground_state": {"method": "r²SCAN+rVV10", "program": "our DFT code", "energy_above_hull_meV_per_atom": 87, "magnetic_order": "none"}, "run_times": {"this_property": ["Our DFT code, r²SCAN+rVV10 single point with Bader charges (8 atoms, 200 k-points): 18 s on 16 vCPUs (AMD EPYC)."]}}